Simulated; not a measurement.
{"formula": "MgNb2Co3Sb3", "space_group": "Cc", "property": "orbital make-up of the electronic states", "method": {"name": "r²SCAN, with Löwdin's projections of the states", "program": "our DFT code", "known_error": "In our tests on 61 crystals, our DFT code and VASP agreed within 0.05 eV on a centre and 1 point on a share nine times in ten, but another choice of orbitals often changes a share by 10 to 60% of itself, and typically moves a centre by 0.1 eV, or by 0.3 for an early metal's d and 0.7 for a metal's p."}, "notes": ["Our DFT code projects the states on free atoms' orbitals, made orthogonal by Löwdin's method, and our own script averages over energy, so counts and shares are approximate.", "A shell's centre is the mean energy of the middle 80% of its filled states, over all its element's atoms, and its marks are the means around their 10% and 90% points. Its count includes its share of the bonds, so a formally empty shell has one too.", "Energies are from the valence-band top, and states are counted down to −12 eV, or −17 for Nb 4d, Sb 5s and Sb 5p. A shell may have gaps between its marks, so its centre is a mean and needn't be a level. Weight in a distant band can pull a mark far out, and the centre too.", "The shares of the highest filled and the lowest empty state are means over any states that are degenerate with them. Those within 0.3 eV can differ, since a flatter band nearby can outweigh that state.", "The rest of the states lies in shells that aren't named, such as most elements' outer s, or in no orbital, as between the atoms. Most metals' empty p shells aren't projected on, so their neighbours' counts and shares take in part of that weight.", "These states are calculated without spin–orbit coupling, which would split Sb 5p."], "caution": "The crystal's structure or ground state is in some doubt; see the notes after the results.", "values": {"filled_shells": {"Nb 4d": {"electrons_per_atom": 4.3, "centre_eV": -2.33, "lower_mark_eV": -5.7, "upper_mark_eV": -0.6}, "Co 3d": {"electrons_per_atom": 8.1, "centre_eV": -1.55, "lower_mark_eV": -3.2, "upper_mark_eV": -0.6}, "Sb 5s": {"electrons_per_atom": 1.5, "centre_eV": -10.12, "lower_mark_eV": -11.0, "upper_mark_eV": -6.9}, "Sb 5p": {"electrons_per_atom": 3.8, "centre_eV": -3.61, "lower_mark_eV": -5.5, "upper_mark_eV": -1.0}}, "shares_within_0.3_eV_of_the_valence_band_top_percent": {"Co 3d": 55, "Nb 4d": 20, "Sb 5p": 15, "Sb 5s": 1, "the rest": 9}, "shares_within_0.3_eV_of_the_conduction_band_bottom_percent": {"Nb 4d": 44, "Co 3d": 42, "Sb 5p": 10, "Sb 5s": 1, "the rest": 4}, "shares_of_the_highest_filled_state_percent": {"Co 3d": 58, "Nb 4d": 18, "Sb 5p": 14, "Sb 5s": 1, "the rest": 10}, "shares_of_the_lowest_empty_state_percent": {"Co 3d": 56, "Nb 4d": 30, "Sb 5p": 11, "the rest": 3}}, "structure": {"cell": {"a": 7.275, "b": 12.602, "c": 7.273, "beta": 109.48}, "sites": [["Mg", "4a", 0, 0.0851, 0], ["Nb", "4a", 0.0005, 0.251, 0.5056], ["Nb", "4a", 0.0061, 0.4167, 0.0054], ["Co", "4a", 0.364, 0.4067, 0.1144], ["Co", "4a", 0.3718, 0.2411, 0.6361], ["Co", "4a", 0.3947, 0.0834, 0.1361], ["Sb", "4a", 0.2441, 0.0792, 0.755], ["Sb", "4a", 0.2502, 0.2475, 0.2569], ["Sb", "4a", 0.2619, 0.4189, 0.7494]], "relaxed_in": "r²SCAN", "starting_structure": "a calculated one from the Open Quantum Materials Database"}, "ground_state": {"method": "r²SCAN", "program": "our DFT code", "energy_above_hull_meV_per_atom": 0, "magnetic_order": "none"}, "notes_on_the_results": {"notes": ["The remaining notes are on the crystal's structure and ground state.", "Without spin–orbit coupling, a narrow gap in r²SCAN of a compound of Sb, Te, Hg or Tl can be too wide as well as too narrow."]}, "run_times": {"this_property": ["Our DFT code, r²SCAN single point with density of states (18 atoms, 4×4×4 k-mesh, 648-point k-mesh for the density of states): 2.5 min on 16 vCPUs (AMD EPYC)."]}}